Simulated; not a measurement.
{"material": "amorphous Si₂₂Ge₂₀Te₅₈", "nominal_atomic_percent": {"Ge": 20.0, "Si": 22.0, "Te": 58.0}, "how_its_cells_were_made": "A learned potential (a NEP) cooled 6 melts of about 100 atoms (starting temperature 1200 K) at 0.7 K/ps, under 0.3 GPa, and another, PET-MAD, annealed them. VASP, in r²SCAN+rVV10 without spin, then relaxed each glass's atoms and volume at 0 K. The melts were cooled under a load, which was chosen to bring six trial glasses near their measured densities. So fast a quench leaves more disorder than a real glass has, and the composition may really crystallise or unmix.", "cell": "Number 5 of 6. One cell's values scatter about the glass's.", "atoms_in_the_cell": {"Ge": 20, "Si": 22, "Te": 58}, "structure": {"method": "A learned potential's quench, last relaxed in r²SCAN+rVV10 by our DFT code.", "cubic_cell_side_angstrom": 14.999, "positions_angstrom": {"Ge": [[8.52, 11.13, 6.15], [3.31, 9.61, 2.01], [14.7, 6.79, 6.53], [14.45, 7.67, 2.25], [1.2, 11.45, 2.38], [14.19, 14.57, 1.88], [1.38, 11.7, 6.52], [7.72, 3.26, 10.45], [11.58, 2.26, 9.76], [3.84, 1.22, 14.21], [2.0, 5.92, 4.28], [12.08, 3.53, 1.38], [5.7, 11.85, 8.44], [12.48, 10.93, 1.97], [10.64, 11.99, 12.53], [9.39, 6.29, 8.87], [3.92, 7.33, 1.12], [2.66, 0.38, 12.19], [8.64, 8.6, 5.8], [13.7, 4.73, 5.4]], "Si": [[13.97, 2.55, 6.58], [11.11, 14.7, 0.3], [14.12, 10.12, 11.01], [11.31, 7.02, 3.39], [4.16, 3.43, 1.54], [11.31, 1.19, 13.48], [7.04, 6.63, 8.5], [4.15, 13.6, 9.26], [14.82, 6.99, 10.05], [7.75, 7.78, 11.77], [1.76, 0.89, 7.19], [10.77, 13.42, 6.88], [13.55, 1.8, 13.05], [4.57, 11.39, 5.18], [12.27, 1.28, 7.62], [3.5, 14.93, 1.22], [8.27, 9.61, 13.2], [4.81, 0.81, 9.01], [7.3, 0.0, 0.98], [6.45, 3.18, 1.04], [5.96, 6.96, 14.85], [1.51, 7.54, 12.75]], "Te": [[3.47, 2.27, 10.59], [6.62, 9.37, 0.1], [9.9, 6.5, 11.39], [5.6, 9.97, 3.45], [0.47, 2.51, 8.65], [4.17, 1.41, 6.65], [11.59, 0.81, 2.47], [3.14, 3.74, 14.28], [0.74, 11.53, 12.29], [0.18, 9.22, 8.89], [14.48, 2.85, 0.06], [1.88, 5.81, 10.91], [4.35, 5.48, 3.08], [10.61, 9.7, 14.04], [6.87, 8.86, 9.68], [10.55, 12.02, 4.77], [5.46, 13.42, 1.64], [12.96, 8.66, 4.35], [4.14, 13.27, 11.77], [1.67, 13.64, 8.53], [0.02, 15.0, 11.96], [14.61, 9.9, 0.62], [6.52, 1.53, 13.97], [7.83, 1.82, 2.65], [2.1, 5.27, 6.73], [6.45, 12.9, 5.99], [2.76, 13.0, 4.56], [13.99, 12.46, 3.72], [0.26, 0.86, 5.17], [13.25, 5.74, 8.59], [13.94, 7.82, 12.38], [7.63, 5.4, 1.04], [7.22, 0.75, 9.46], [9.12, 8.29, 3.24], [1.77, 8.56, 3.99], [11.97, 6.64, 1.02], [9.0, 13.29, 0.45], [9.24, 12.16, 8.45], [0.07, 4.59, 3.14], [5.77, 4.57, 9.02], [10.4, 0.4, 11.23], [1.69, 13.39, 0.45], [3.68, 10.28, 7.3], [5.77, 6.27, 12.45], [10.67, 7.94, 7.31], [11.17, 4.8, 4.68], [10.31, 3.31, 14.3], [13.08, 3.66, 11.36], [1.58, 6.56, 0.09], [12.98, 13.88, 8.04], [2.97, 1.71, 2.93], [9.64, 3.68, 8.45], [6.53, 7.13, 6.11], [11.89, 10.85, 10.31], [7.91, 11.68, 11.89], [10.09, 0.81, 6.41], [2.8, 9.66, 12.31], [12.93, 13.0, 14.93]]}}, "density": {"method": "The volume that VASP's r²SCAN+rVV10 gave after the learned potential's quench.", "known_error": "It was about 4% under the measured density in 32 chalcogenide glasses and films.", "g_per_cm3": 4.66}, "thermal_conductivity": {"method": "Calculated by the harmonic theory of Allen and Feldman, in r²SCAN+rVV10 without spin, by our plane-wave PAW DFT code. That relaxed the cell's atoms again at its volume, to 0.003 eV/Å, and found its force constants by perturbation theory, at 300 eV and Γ. They were interpolated to 4×4×4 wavevectors, with the long-ranged forces of the Born charges. A mode's diffusivity sums its couplings to the others by the heat flux, and we gave that sum's delta function a Gaussian's standard deviation of 0.34 meV, which is four spacings of the lower half of the modes. The modes have Bose–Einstein statistics, and the structure is frozen at every temperature. Anharmonicity, the long free paths of sound waves, any electrons' heat and a film's interfaces are left out.", "known_error": "It usually reads low, and it failed its check on changes. For about 35 chalcogenide glasses and films at room temperature, it gave a median of about 0.75 of the measured value, and 0.6 to 1.15 for eight in ten. Most bulk selenides read about 0.7, as did Ge₂Sb₂Te₅, the best-measured film, while one laboratory's films and two Te-rich glasses mostly read high. It followed the changes among bulk Ge–Ga–Se glasses, but among like tellurides it did worse than assuming none. Other temperatures are unchecked, and many such glasses soften or crystallise below 600 K.", "at_300_k_w_per_m_k": 0.119, "along_x_y_and_z_at_300_k_w_per_m_k": [0.127, 0.126, 0.105], "by_temperature_w_per_m_k": {"100 K": 0.111, "150 K": 0.116, "200 K": 0.118, "250 K": 0.119, "300 K": 0.119, "400 K": 0.12, "500 K": 0.12, "600 K": 0.12}}, "dielectric_response": {"method": "Perturbation theory in r²SCAN+rVV10 by our DFT code, on one shifted k-point, with the ions' part from the harmonic modes at Γ. One soft mode can dominate that part in a cell.", "known_error": "These weren't checked against measurements, and defect levels in a quenched cell's gap can inflate them. In 99 chalcogenide cells the electronic constant was a median 6% above that of a method in VASP, and the static one 9%. In this cell, the program warned that the k-points may be too few for this response.", "electronic_dielectric_constant": 11.1, "static_dielectric_constant": 16.9, "mean_born_charges_e": {"Ge": 1.86, "Si": 1.68, "Te": -1.28}}, "run_times": ["r²SCAN+rVV10 relaxation, perturbation theory with a field and Allen–Feldman sums in our DFT code (100 atoms): 661 s on 16 vCPUs (AMD EPYC)."]}